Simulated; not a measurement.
{"formula": "AuSb2As", "space_group": "Pmm2", "property": "optical response and colour of a metal", "method": {"name": "r²SCAN", "program": "dft", "known_error": "In our tests on 21 metals, its reflectance near 633 nm missed the measured one by 4 percentage points in the median, but by 19 to 28 in copper, TiN and AuAl₂, and in an earlier test by 38 in VN."}, "notes": ["The spectrum is that of independent particles, without local fields or spin–orbit coupling. The free electrons' damping isn't calculated, but taken as 0.1 eV. The transitions between bands are smeared by 0.1 eV, and their lifetimes, which would smooth peaks and dips, are left out.", "A reflectance is a flat surface's at normal incidence, and the colour is that of its mirror reflection in daylight. They and ε are means over polarisations. The film is free-standing and has that mean ε, and the sunlight is AM1.5G. The sphere is far smaller than the wavelength, and a value for a range is a mean over photon energy.", "r²SCAN puts the filled d bands of Au too high, so any transitions from them begin too low, in a true metal by some tenths of an eV.", "The lowest plasmon is taken as the first energy at which ε₁ rises through zero with an ε₂ under 2, or under 5 if that zero is sharp. The strongest peak of energy loss can lie far higher. Over 8 eV ε₁ often grazes zero, so the plasmon can be many eV wide, and another zero could have counted. Its energy hasn't been tested against measurement."], "structure": {"cell": {"a": 3.942, "b": 5.712, "c": 4.262}, "sites": [["Au", "1a", 0, 0, 0], ["Sb", "1b", 0, 0.5, 0.032], ["Sb", "1c", 0.5, 0, 0.5026], ["As", "1d", 0.5, 0.5, 0.4561]], "relaxed_in": "r²SCAN", "starting_structure": "a calculated one from the Alexandria database"}, "values": {"unscreened_plasma_energy_of_free_electrons_eV": 6.98, "least_unscreened_plasma_energy_over_polarisations_eV": 6.22, "polarisation_of_plasmon_and_onset": "along b", "lowest_plasmon_eV": 15.93, "interband_onset_eV": null, "reflectance_percent": {"450 nm": 79, "550 nm": 80, "633 nm": 75, "650 nm": 75}, "permittivity_at_633_nm": {"ε1": -17, "ε2": 37}, "interband_ε2": {"0.5 eV": 51, "0.75 eV": 87, "1 eV": 74, "1.25 eV": 40, "1.5 eV": 40, "2 eV": 37, "3 eV": 10, "5 eV": 4.0}, "plasmonic_quality_−ε1/ε2_at_633_nm": 0.48, "colour_CIELAB": {"L*": 91, "a*": -2, "b*": 0, "C*": 2}, "sunlight_absorbed_by_an_opaque_piece_percent": 23, "daylight_through_a_10_nm_film_percent": 11, "width_of_hyperbolic_range_eV": 0.0, "absorption_of_a_small_sphere_in_water_um2_per_um3": {"400 to 700 nm": 7.0, "700 to 1350 nm": 2.5}, "mean_interband_ε2_from_800_to_2500_nm": 62}, "ground_state": {"method": "r²SCAN", "program": "dft", "energy_above_hull_meV_per_atom": 40, "magnetic_order": "none"}, "notes_on_the_results": {"notes": ["The free electrons' plasma energy is 6.98 eV (7.0 along a, 7.7 along b and 6.2 along c). The plasmon is given for light polarised along b, where the crystal conducts best. With the transitions between bands, the lowest plasmon lies at 15.93 eV, where that polarisation's ε₁ rises through zero and ε₂, with the free electrons' part, is 0.65.", "Up to 8 eV, the mean ε₂ of the transitions between bands has a local peak of 89 at 0.8 eV. For light polarised along b, the ε₂ of the transitions between bands is already over 1 at 0.3 eV, the lowest energy that is looked at, so no onset is given. A clear window, in which it stays under 1 just above the plasmon, is looked for only where the plasmon lies under 5 eV.", "At 633 nm, by axis, ε is −19 + 40i along a, −38 + 21i along b and 4.6 + 50i along c. Depending on the polarisation, it reflects 73% along a, 86% along b and 66% along c, a contrast of 20 points.", "The absorption of a small sphere of it in water has no strong, clear peak between 0.5 and 5 eV, but rises to 131 μm² per μm³ by 5 eV. The sphere's plasmon needs ε₁ near −3.5 and a small ε₂.", "From 1.27 eV to 2.01 eV, ε₁ is negative for one polarisation and positive for another. But to count as hyperbolic it has to be larger in size than ε₂ in both, and no such range is 0.05 eV wide. Within that stretch it comes nearest at 1.44 eV, where ε is −14 + 44i along a, −52 + 40i along b and 11 + 34i along c."]}, "run_times": {"this_property": ["r²SCAN single point with independent-particle optics (4 atoms, 640 k-points, 320-point k-mesh for the optics, 62 bands, k·p interpolation between the k-points): 49 s on 4 vCPUs (AMD EPYC)."]}}